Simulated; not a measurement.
{"formula": "Cu8In3Sn", "space_group": "P3m1", "property": "electric field gradients and quadrupole couplings", "method": {"name": "r²SCAN", "program": "dft", "known_error": "In our tests on 74 crystals, 83 quadrupole couplings of various elements lay typically 10% from the measured ones, and within 25% four times in five, though small ones can be far off."}, "notes": ["The gradients are for atoms at rest. Vzz is the tensor's principal value of largest size. A coupling is the size of eQVzz/h, for the isotope's tabulated quadrupole moment Q (Stone, IAEA, INDC(NDS)-0833, 2021). A site's number counts its element's sites in the structure's order.", "Spin–orbit coupling is left out, which can move the gradients at and beside In and Sn. In our tests it moved some heavy elements' by next to nothing, and Bi's in Bi₂Se₃ by over half.", "The remaining notes are on the crystal's structure and ground state.", "r²SCAN puts grey tin, the reference for Sn, about 0.1 eV per atom too far below white tin, the metal (against the real difference in Mehl et al., arXiv:2010.07168). So a metal's formation energy can be about 0.1 eV too high for each Sn atom, as our fit to measured intermetallics also finds, with a wide scatter. That changes its energy above the hull only where elemental Sn is a competing phase."], "caution": "Some of these results are doubtful; see the notes after them.", "values": {"sites": {"Cu1": {"Vzz_1e21_V_per_m2": -5.51, "asymmetry": 0.0, "Vzz_axis": "along c", "isotope": "63Cu", "quadrupole_coupling_size_MHz": 29.3, "highest_NQR_line_MHz": 14.7}, "Cu2": {"Vzz_1e21_V_per_m2": -5.59, "asymmetry": 0.0, "Vzz_axis": "along c", "isotope": "63Cu", "quadrupole_coupling_size_MHz": 29.7, "highest_NQR_line_MHz": 14.9}, "Cu3": {"Vzz_1e21_V_per_m2": -5.66, "asymmetry": 0.02, "Vzz_axis": "at right angles to c", "isotope": "63Cu", "quadrupole_coupling_size_MHz": 30.1, "highest_NQR_line_MHz": 15.0}, "Cu4": {"Vzz_1e21_V_per_m2": -5.41, "asymmetry": 0.05, "Vzz_axis": "at right angles to c", "isotope": "63Cu", "quadrupole_coupling_size_MHz": 28.8, "highest_NQR_line_MHz": 14.4}, "In1": {"Vzz_1e21_V_per_m2": null}, "In2": {"Vzz_1e21_V_per_m2": null}, "In3": {"Vzz_1e21_V_per_m2": null}, "Sn": {"Vzz_1e21_V_per_m2": null}}}, "structure": {"cell": {"a": 5.014, "c": 8.186}, "sites": [["Cu", "1a", 0, 0, 0], ["Cu", "1a", 0, 0, 0.4991], ["Cu", "3d", 0.1679, 0.8321, 0.2486], ["Cu", "3d", 0.8326, 0.1674, 0.7495], ["In", "1b", "1/3", "2/3", 0.5645], ["In", "1b", "1/3", "2/3", 0.942], ["In", "1c", "2/3", "1/3", 0.0524], ["Sn", "1c", "2/3", "1/3", 0.4393]], "relaxed_in": "r²SCAN", "starting_structure": "a calculated one from the Alexandria database"}, "ground_state": {"method": "r²SCAN", "program": "dft", "energy_above_hull_meV_per_atom": 51, "magnetic_order": "none"}, "notes_on_the_results": {"notes": ["In 10²¹ V/m², Vzz comes out as −0.31 (asymmetry 0.00) at In1, −0.13 (asymmetry 0.00) at In2, −0.73 (asymmetry 0.00) at In3 and +0.83 (asymmetry 0.00) at Sn. That isn't given as a value, since it changes much with the k-points.", "At Cu2, a coarser mesh of k-points changes the gradient by 7%.", "At Cu3, a coarser mesh of k-points changes the gradient by 5%.", "At Cu4, a coarser mesh of k-points changes the gradient by 7%.", "By Löwdin's projections, Cu1's d orbitals hold 9.79 electrons, and dxy + dx²−y² − (dxz + dyz)/2 − dz² is −0.01, with z along the axis of Vzz; Cu2's d orbitals hold 9.79 electrons, and dxy + dx²−y² − (dxz + dyz)/2 − dz² is −0.01, with z along the axis of Vzz; Cu3's d orbitals hold 9.77 electrons, and dxy + dx²−y² − (dxz + dyz)/2 − dz² is 0.00, with z along the axis of Vzz. These counts move charge from anions to cations, so they compare only between sites with like neighbours, and to about 0.03 electron. A positive imbalance makes Vzz more positive, but uneven p orbitals, which aren't counted, often outweigh it.", "The remaining notes are on the crystal's structure and ground state.", "Another structure of this formula, one from Alexandria in space group R3m, lies 25 meV per atom below the crystal."]}, "run_times": {"this_property": ["r²SCAN single point with electric field gradients (12 atoms, 1,352 k-points): 40 s on 16 vCPUs (Intel Xeon).", "r²SCAN single point with electric field gradients (12 atoms, 600 k-points): 53 s on 4 vCPUs (Intel Xeon).", "r²SCAN single point (12 atoms, 600 k-points): 71 s on 4 vCPUs (Intel Xeon).", "Together these used 19 vCPU-minutes."]}}